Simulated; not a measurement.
{"formula": "NbVP", "space_group": "Pnma", "property": "vacancy", "of": {"defect": "Nb vacancy", "ends_as": "V on Nb's site beside a vacancy of V", "charge": 0}, "method": {"name": "r²SCAN supercell, relaxed in a fixed cell", "program": "dft", "known_error": "In 25 pure metals the vacancy's energy was 0.3 eV from the measured one on average and up to 1.1 eV off; no alloy or metallic compound was checked, and of magnetic compounds only two oxides, whose O vacancies were 0.3 and 0.9 eV too high."}, "notes": ["It is in a supercell of 48 atoms that repeats every 9.3 Å.", "In the compound the chemical potential of Nb is at most its element's, and wherever it is lower, the vacancy costs less by as much."], "structure": {"cell": {"a": 6.39, "b": 3.403, "c": 7.693}, "sites": [["Nb", "4c", 0.039, 0.25, 0.1679], ["V", "4c", 0.1361, 0.25, 0.5573], ["P", "4c", 0.2604, 0.25, 0.8605]], "relaxed_in": "r²SCAN", "starting_structure": "a calculated one from the Materials Project"}, "values": {"formation_energy_with_its_atom_put_in_its_element_eV": 1.94, "the_same_with_no_atom_moved_eV": 2.39, "element_as": "bcc Nb (space group Im-3m)", "change_of_net_moment_muB": 0.0}, "ground_state": {"method": "r²SCAN", "program": "dft", "energy_above_hull_meV_per_atom": 0, "magnetic_order": "none"}, "notes_on_the_results": {"notes": ["Relaxing moves the nearest atoms: 5 P by 0.05 Å inwards on average; 5 V by 0.02 Å inwards on average. One V atom moves into the empty site and leaves its own, so the defect is an antisite beside a vacancy of V. The distances that shorten by 0.4 Å or more, to under 3.6 Å, are 2 V–V from 5.03 to 2.80 Å, 2 V–V from 4.45 to 2.89 Å, 2 P–V from 5.30 to 2.54 Å, 1 V–V from 5.71 to 3.03 Å, 1 P–V from 4.04 to 2.74 Å, 2 Nb–V from 4.61 to 3.39 Å and 1 more, which may include new bonds.", "A learned potential (PET-OMat) gave DFT its first guess, and found no other low minimum by pushing the atoms around this vacancy. The potential also relaxed nearby atoms of other elements into the empty site. Only its lowest result was a further starting structure for DFT, with one V moved in from 3.1 Å away. That led to the lowest form. A form with the site still empty could persist behind a barrier, which wasn't calculated. Such a search can miss a still lower form. Also relaxed: the same site from its first guess, 0.27 eV higher (its largest move is P's 0.10 Å)."]}, "run_times": {"this_property": ["The learned potential PET-OMat, relaxations of a supercell with a vacancy (47 atoms, 1 defect position): 38 s on 16 vCPUs (AMD EPYC).", "r²SCAN relaxation in a fixed cell (47 atoms, 3×3×3 k-mesh, 5 steps): 53 s on 16 vCPUs (Intel Xeon).", "r²SCAN single point, 5 runs: from 13 s (12 atoms, 864 k-points) to 2.4 min (47 atoms, 6×6×6 k-mesh) on 16 vCPUs, summing to 6.6 min.", "r²SCAN single point (12 atoms, 108 k-points): 7 s on 4 vCPUs (AMD EPYC).", "r²SCAN relaxation in a fixed cell, 2 runs (3×3×3 k-mesh, 4 steps): 4.3 min (47 atoms) and 5.1 min (48 atoms) on 4 vCPUs (Intel Xeon).", "r²SCAN single point, 2 runs (47 atoms, 3×3×3 k-mesh, spin-polarised): 6.0 to 6.8 min each on 4 vCPUs (Intel Xeon).", "r²SCAN single point (47 atoms, 6×6×6 k-mesh): 2.3 min on 16 vCPUs (Intel Xeon).", "Together these used 4.2 vCPU-hours.", "Its runs, timed or not, include those on the perfect crystal, but not any shared ones behind its element's energy.", "Besides those, the learned potential PET-OMat, relaxations with an atom of another element moved into the empty site: 6 min on 16 vCPUs (AMD EPYC), for 64 vacancies at once."]}}